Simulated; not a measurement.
{"formula": "NiClF3", "space_group": "P1", "property": "magnetic ground state among collinear orders", "method": {"name": "r²SCAN+U+rVV10 (U = 2.4 eV on Ni)", "program": "dft", "known_error": "On oxides and halides with a U in our tests, it told rightly whether a magnet has a net moment or is an antiferromagnet in 158 of 184, missed measured ordered moments by 0.3 μB on average, and gave an order to 10 of 11 that really have none. Its competing phases and elements may have used any of our builds. Put on one zero, their energies agreed within 0.13 meV per atom in nine of ten, but about one magnetic run in fifty ended in another state."}, "notes": ["The moments are spins alone, and a site's is that within a sphere whose radius is about 0.4 of its atom's shortest bond.", "A label such as Ni1 counts that element's sites, in the structure's order.", "In our tests on five chlorides and bromides, the gap in r²SCAN with a U was up to 1.5 eV too narrow. We have tested no fluoride, whose gap may be several eV too narrow."], "caution": "Some of these results are doubtful; see the notes after them.", "structure": {"cell": {"a": 5.021, "b": 5.067, "c": 7.253, "alpha": 83.2, "beta": 81.82, "gamma": 61.09}, "sites": [["Ni", "1a", 0, 0, 0], ["Ni", "1a", 0.329, 0.336, 0.0026], ["Cl", "1a", 0.623, 0.5278, 0.4192], ["Cl", "1a", 0.6526, 0.7855, 0.5861], ["F", "1a", -0.0066, 0.681, 0.1395], ["F", "1a", 0.0417, 0.2983, 0.8575], ["F", "1a", 0.2634, 0.0127, 0.1428], ["F", "1a", 0.3406, 0.6674, 0.852], ["F", "1a", 0.6375, 0.2849, 0.158], ["F", "1a", 0.7077, 0.0335, 0.8592]], "relaxed_in": "r²SCAN+U+rVV10 (U = 2.4 eV on Ni)", "starting_structure": "a calculated one from the Alexandria database"}, "values": {"magnetic_order": "antiferromagnetic", "kind_of_order_is_decided_in_this_method": true, "net_moment_μB_per_formula_unit": 0.0, "site_moments_μB": {"Ni1": [0.96, -0.96], "Ni2": [1.61, -1.61], "Cl1": [0.15, -0.15], "Cl2": [0.23, -0.23], "F1": [0.07, -0.07], "F4": [0.17, -0.17], "F5": [0.06, -0.06], "F6": [0.05, -0.05]}, "list_of_orders": [{"order": "the ground state's order (spins opposed in none of the Ni1–Ni2 pairs at 2.90 Å, all at 2.95 Å and none of the Ni1–Ni1 pairs at 7.21 Å)", "energy_meV_per_magnetic_atom": -52}, {"order": "spins opposed in none of the Ni1–Ni2 pairs at 2.90 Å, half at 2.95 Å and all of the Ni1–Ni1 pairs at 7.21 Å", "energy_meV_per_magnetic_atom": -52}, {"order": "spins opposed in none of the Ni1–Ni2 pairs at 2.90 Å, all at 2.95 Å and all of the Ni1–Ni1 pairs at 7.21 Å", "energy_meV_per_magnetic_atom": -50}, {"order": "spins opposed in all of the Ni1–Ni2 pairs at 2.90 Å, all at 2.95 Å and none of the Ni1–Ni1 pairs at 7.21 Å", "energy_meV_per_magnetic_atom": -47}, {"order": "parallel spins", "energy_meV_per_magnetic_atom": 0}]}, "ground_state": {"method": "r²SCAN+U+rVV10", "program": "dft", "energy_above_hull_meV_per_atom": 124}, "notes_on_the_results": {"notes": ["By their coarse meshes of k-points, the list's energies can be several meV off.", "Spins are parallel out to 2.89 Å, and opposed in all of the Ni1–Ni2 pairs at 2.95 Å. The spins form alternating (1 −1 0) layers, 2.6 Å apart.", "This is the lowest state found from 26 collinear starts. The list's distances and energies, per Ni, are from rougher runs with fewer k-points, on one structure close to the final one. With the two compared states relaxed and with the full k-points, this state lies 19.8 meV per Ni below parallel spins. The list leaves out further states, from −48 up.", "The electrons with a U may settle in several states, and this is the lowest that a search found in this cell. A run that starts from free atoms' orbitals, with high parallel spins, ends instead in another insulating state. Before DFT's relaxation, which may have begun from a structure that a learned potential had relaxed, that lies 28 meV per atom above the lowest state that a search of the orbitals finds."]}}